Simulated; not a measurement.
{"formula": "Sc2O3", "space_group": "C2/m", "property": "point defect", "of": {"defect": "Hf on Sc's site", "site": ["Sc", "4i", 0.1358, 0, 0.4867]}, "method": {"name": "HSE06 supercell at one k-point, with the atoms held where r²SCAN left them after a search in PBEsol, and corrected for its size", "program": "VASP 6.6.1, with our DFT code for the band gap and the permittivities, and pydefect 0.10.1 for the correction"}, "notes": ["Charges from +1 to −1 were calculated, in a supercell of 75 atoms whose images lie 9.5 Å apart. There, at one mean-value k-point, away from Γ, VASP relaxed twelve defect structures with PBEsol, and then, with r²SCAN, the best at each charge that the defect held. A relaxation stops, often at its first step in the second functional, once it is predicted to gain under 4 meV more in the first or 8 meV in the second, and that gain is counted. One that runs out of steps may have up to 50 meV left. The size correction (after Kumagai and Oba) uses a static permittivity of 22 to 26 by axis. Of three sites it is on the one that is lowest at a charge of +1, by 0.09 and 0.15 eV in PBEsol. Its other charges were started only there, and on another site its levels may differ.", "Only the nearest neighbours are listed, so longer bonds may be left out.", "Spin–orbit coupling is left out, though it is strong in the 5d shell of Hf, so any level or spin that involves that shell is less sure.", "The remaining notes are on the crystal's structure and ground state.", "The gap in r²SCAN is typically 20 to 30% too narrow, by our tests."], "caution": "Some of these results are doubtful; see the notes after them.", "structure": {"cell": {"a": 13.244, "b": 3.192, "c": 7.995, "beta": 100.61}, "sites": [["Sc", "4i", 0.1358, 0, 0.4867], ["Sc", "4i", 0.1917, 0, 0.1365], ["Sc", "4i", 0.4689, 0, 0.184], ["O", "2a", 0, 0, 0], ["O", "4i", 0.033, 0, 0.6586], ["O", "4i", 0.2907, 0, 0.3785], ["O", "4i", 0.3263, 0, 0.0349], ["O", "4i", 0.3741, 0, 0.7206]], "relaxed_in": "r²SCAN", "starting_structure": "a calculated one from the Open Quantum Materials Database"}, "values": {"host_band_gap_eV": 5.23, "stable_charges": [1, 0], "further_charges_may_be_stable": true, "transition_levels": [{"charges": "+1/0", "above_valence_band_eV": null, "below_conduction_band_eV": null}]}, "ground_state": {"method": "r²SCAN", "program": "our DFT code", "energy_above_hull_meV_per_atom": 66, "magnetic_order": "none"}, "notes_on_the_results": {"notes": ["VASP then ran HSE06 on two of the defect's structures and on the perfect cell, with the atoms held. Those are the states that were stable in r²SCAN or might become so, with any other spin that lay lowest in PBEsol but that neither of the two could hold, and the hybrid hasn't tested any other charge. The valence-band top is the perfect cell's highest level, moved by r²SCAN's step from its k-point to the true top, and the gap of 5.2 eV is HSE06's by our DFT code.", "As the Fermi level rises through the gap, the defect's charge goes from +1 to 0. (+1/0) isn't settled: at a charge of 0, the study in r²SCAN, with self-interaction taken out, traps its electron, and the hybrid binds it less than that study does, and by under 0.6 eV if at all, on a structure from that study. It isn't known whether the defect can turn negative.", "Counting from the valence-band top, the study from r²SCAN's energies, in the same gap, has (+1/0) at 4.79 eV. That study's energy at a charge of 0 isn't plain r²SCAN's, whose self-interaction tends to spread a carrier. The trapped electron's energy is taken from its orbital, as calculated in the same structure without that carrier. Not all of that study's levels are settled.", "At a charge of +1, it has 7 O at 2.05 to 2.29 Å, where Sc had 7 O at 2.07 to 2.37 Å.", "With self-interaction taken out, the study in r²SCAN traps an electron 0.43 eV from the conduction-band bottom, at a charge of 0. Methods can differ by half an eV or more on such a carrier, even on one structure.", "Where Hf has a partly filled d or f shell, its levels are less sure, since its structures and spins come from semilocal functionals, and a hybrid too can misplace such a shell. At a charge of −1 the extra electrons spread widely from each of the search's usual starting structures that settled in PBEsol, whose conduction band lies too low. So four distorted starting structures were relaxed again at a k-point where that band lies 0.12 eV higher. None gave a settled structure with those electrons localised in the gap. A DX centre isn't ruled out.", "These further numbers aren't settled. A state at a charge of 0 isn't counted, since a carrier is bound less than in r²SCAN with its self-interaction taken out. If it is counted, then by HSE06's own states, at +1 and 0, (+1/0) lies 0.16 eV below the conduction-band bottom. The energy of so spread an electron depends on the cell. At its one k-point, the perfect crystal's lowest empty level lies 0.12 eV above the conduction-band bottom, and the electron gains up to 0.16 eV by exchange with itself.", "No starting structure put a second electron into the first one's distortion, so a state with two may lie lower than any here, which would deepen its level or add one.", "HSE06 often makes so wide a gap too narrow, by a few tenths of an eV or, in the widest, by over 2 eV, so levels may lie further from one edge or both than is given, and one just inside the true gap may be missed.", "The remaining notes are on the crystal's structure and ground state.", "The crystal lies 66 meV per atom above another structure of this formula, a measured one (COD 4501808) in space group Ia-3."], "on_the_method": {"known_error": "Twenty donors' levels were 0.13 eV from measured ones on average, but the eight deeper than 0.1 eV were 0.3 off and the worst 1.2."}}, "run_times": {"this_property": ["Our DFT code, r²SCAN single point (15 atoms, 60 k-points): 5 s on 4 vCPUs (Intel Xeon 6975P-C).", "Our DFT code, HSE06 single point with band energies (15 atoms, 36 k-points, bands at 4 k-points): 59 s on 16 vCPUs (AMD EPYC).", "Our DFT code, r²SCAN single point with band energies (15 atoms, 144 k-points, bands at 4 k-points): 13 s on 4 vCPUs (Intel Xeon 6975P-C).", "Our DFT code, r²SCAN DFPT Γ-point phonons, permittivity and Born charges with their ground state (15 atoms, 60 k-points, further k-points of its own for the field's response): 23 s on 16 vCPUs (AMD EPYC).", "pydefect, finite-size charge corrections, 19 runs: 2 to 3 s each on 4 vCPUs, summing to 39 s.", "Its runs, timed or not, include those on the perfect crystal, and the semilocal search for the defect's structures."]}}